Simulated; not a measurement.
{"material": "amorphous SiO₂/largely crystalline HfO₂ with an oxide layer of 75% Mo and 25% La", "family": "dipole layers between amorphous silica and largely crystalline hafnia", "design": {"dopant": "Mo", "codopant": "La", "share": 25}, "added_cations_1e14_per_cm2": {"La": 1.81, "Mo": 5.44}, "method": "Learned potentials made this structure. NEP89 quenched the two films, and PET-MAD relaxed them, and then, with every mass set to 25 u, melted the middle of the stack at 5000 K, held it at 3200 K for 4.5 ps, cooled it to 1400 K in 9 ps and then to 100 K, and relaxed it. r²SCAN at 500 eV (PAW, Γ point, dipole correction) then relaxed it for up to 12 steps, towards 0.12 eV/Å. Atoms tagged 0 stayed where the potentials put them, and those tagged 2 moved as one body. The undoped stacks' and crystalline oxides' values were calculated beforehand in the DFT code, with the same PAW files. A threshold shift is the vacuum step of a blank, which is the same stack with a layer of HfO₂, less this stack's.", "check_against_measurements": "This method missed its check: for six elements, differences between mean shifts were 0.32 V off, where 0.25 was allowed and predicting no change gives 0.44. That supports a large change's direction, and not its size. The other quantities are unchecked. No measured shift was compared for Mo.", "limits": "There is no silicon channel, gate metal or fixed charge, and the layer was put at the interface by hand. The potentials have no explicit long-range electrostatics. PET-MAD's energies favour large dipoles more than r²SCAN's do, so it probably exaggerates differences between layers. The slab's free faces can set its gap. The melt's height is fixed by an assumed volume for each oxide, which the added thickness mostly repeats.", "note": "This is one small glass. Its step scatters from glass to glass by 0.6 to 1.2 V, depending on the layer, so only the mean of many is a prediction. A state's shares are as the DFT code divides it among the atoms, and another division would give other shares.", "zero_of_the_shifts": "The blank only adds HfO₂ to HfO₂, which should shift nothing, yet its vacuum step lies 0.26 ± 0.05 V from that of the stack with no layer, for an unknown cause. So the zero of these shifts is unsure by about that much, and those from the blank were mostly more negative than the measured ones.", "threshold_shift_of_all_cells_V": {"mean": -0.326, "standard_error": 0.084, "cells": 125, "mean_from_the_stack_with_no_layer": -0.053}, "r2SCAN": {"vacuum_step_hafnia_less_silica_eV": -1.084, "slab_gap_eV": 2.373, "highest_filled_state_shares": {"Si": 0.0, "O": 0.95, "Hf": 0.05, "Mo": 0.0, "La": 0.0}, "lowest_empty_state_shares": {"Si": 0.0, "O": 0.41, "Hf": 0.02, "Mo": 0.56, "La": 0.01}, "threshold_shift_V": -0.711, "largest_force_left_eV_per_angstrom": 0.095, "dopants": {"La": {"effective_coordination_number": 6.07, "oxygen_bond_angstrom": 2.452, "share_of_its_oxygens_on_Si": 0.38, "share_of_its_oxygens_on_Hf": 0.23}, "Mo": {"effective_coordination_number": 3.88, "oxygen_bond_angstrom": 1.777, "share_of_its_oxygens_on_Si": 0.17, "share_of_its_oxygens_on_Hf": 0.35}}, "Si_O_Si_bridges": 44, "oxygens_on_one_Si": 8, "O_O_bonds": 0}, "structure_from_the_learned_potentials": {"cell_angstrom": [10.5, 10.5, 30.0], "elements": "Si O O Si O O Si O O O O O O O O O O O Si Si O Si O O O O Si Si O O Si O O Si Si O Si O Si Si O O O O Si Si O O O O O O O Si Si O O O Si Si Si O O Si O O O Si O O O Si O O O O Hf O O O O Hf O O O O Hf O O O O O O Hf O Hf O O Hf O O O O Hf Hf Hf Hf Hf O Hf Hf Hf Hf O Hf Hf Hf O Hf O O O O Hf O Hf O O O O O O O O O O Hf O O Hf O Hf O O O O O O O O O O O Mo O La O O Mo O Mo Mo Mo O O O O Mo O La O O O", "tags": "00100110100011011001000010011011101100100111100001101101110010010111010111121121111211222212122221221222112121112122112211122111221212221122211211111111111111111111111111111", "positions_angstrom": [[9.808, 4.388, 5.84], [6.827, 3.411, 7.634], [9.926, 6.88, 11.818], [0.954, 9.727, 6.288], [6.502, 7.398, 5.292], [4.887, 6.746, 9.78], [2.996, 4.481, 8.942], [2.878, 5.903, 8.196], [8.587, 7.426, 9.626], [0.759, 0.532, 5.302], [5.803, 4.938, 5.844], [9.678, 7.114, 7.295], [5.153, 5.324, 12.345], [4.223, 0.975, 11.354], [9.866, 4.404, 7.455], [3.094, 8.379, 9.022], [9.573, 1.286, 11.728], [4.779, 7.23, 7.129], [6.358, 0.833, 6.276], [8.53, 0.28, 11.016], [8.28, 4.0, 5.446], [10.03, 7.358, 5.732], [0.396, 3.266, 5.347], [7.738, 0.859, 7.174], [5.807, 2.745, 12.362], [0.888, 8.255, 5.606], [6.811, 3.658, 6.037], [10.061, 7.038, 10.206], [2.209, 9.87, 10.964], [4.859, 0.7, 6.992], [0.05, 4.183, 8.899], [2.43, 7.226, 11.438], [0.204, 3.564, 12.446], [3.263, 0.778, 7.426], [5.824, 3.422, 8.9], [3.434, 4.734, 10.513], [3.914, 7.117, 8.472], [10.159, 9.804, 7.31], [5.72, 1.584, 11.235], [6.037, 6.415, 6.487], [4.265, 3.652, 8.453], [5.525, 3.891, 14.749], [5.94, 2.032, 9.684], [1.605, 3.742, 8.74], [4.963, 5.428, 10.732], [0.844, 1.93, 6.152], [7.196, 6.24, 7.645], [6.655, 10.052, 5.294], [10.175, 5.834, 5.166], [1.634, 1.889, 11.007], [0.054, 5.587, 9.71], [2.39, 1.992, 6.715], [0.598, 8.191, 9.82], [2.795, 0.818, 10.594], [7.415, 8.677, 5.689], [8.208, 4.671, 15.3], [9.956, 3.074, 9.913], [3.122, 0.956, 9.012], [9.21, 0.554, 7.821], [8.287, 7.394, 8.064], [0.118, 2.44, 11.288], [6.299, 2.237, 5.431], [8.869, 8.301, 5.044], [2.14, 8.369, 10.374], [10.222, 1.77, 7.352], [6.129, 4.562, 10.004], [6.982, 0.572, 11.408], [4.939, 3.854, 13.199], [7.6, 8.695, 7.331], [8.9, 0.287, 9.417], [2.43, 9.941, 6.956], [5.844, 3.188, 16.19], [4.936, 6.846, 16.559], [1.029, 3.403, 19.394], [6.312, 5.494, 21.241], [6.22, 9.055, 24.944], [6.209, 4.186, 19.571], [6.214, 8.066, 21.095], [2.722, 9.057, 24.946], [6.234, 2.793, 21.102], [4.409, 8.348, 19.295], [1.009, 1.809, 20.857], [9.614, 8.111, 20.754], [4.466, 6.652, 22.942], [2.793, 2.824, 21.091], [0.435, 6.051, 18.965], [4.464, 2.654, 24.518], [9.718, 6.616, 24.903], [0.968, 9.376, 23.133], [2.718, 3.803, 24.956], [0.995, 0.425, 19.385], [6.216, 1.361, 24.889], [8.004, 0.118, 19.378], [2.718, 10.492, 23.413], [0.96, 1.406, 22.933], [6.22, 10.492, 23.416], [4.464, 1.401, 22.932], [6.115, 4.32, 17.335], [9.719, 10.496, 23.419], [9.72, 9.059, 24.951], [9.732, 5.544, 21.208], [4.469, 9.374, 23.127], [7.968, 1.405, 22.937], [4.47, 7.908, 24.523], [2.902, 4.229, 19.564], [7.944, 1.6, 20.827], [0.966, 2.654, 24.523], [4.454, 6.996, 20.83], [6.213, 3.803, 24.946], [0.926, 7.0, 20.858], [7.876, 6.898, 20.702], [9.621, 4.19, 19.563], [7.971, 7.908, 24.523], [7.934, 5.493, 19.157], [6.216, 5.243, 23.422], [2.717, 5.243, 23.428], [6.196, 9.467, 19.52], [4.5, 3.051, 19.274], [0.969, 7.91, 24.528], [9.716, 1.364, 24.894], [2.526, 5.546, 21.112], [2.755, 0.3, 21.278], [1.119, 8.385, 19.226], [9.718, 5.246, 23.429], [7.972, 6.654, 22.941], [2.807, 9.627, 19.603], [9.745, 0.3, 21.291], [6.235, 0.251, 21.26], [7.969, 4.128, 23.136], [7.972, 9.377, 23.131], [9.816, 8.785, 17.558], [2.718, 6.615, 24.899], [7.479, 7.952, 18.906], [2.714, 1.361, 24.884], [0.967, 4.13, 23.141], [6.221, 6.612, 24.894], [9.831, 9.745, 19.53], [4.711, 2.073, 16.608], [4.464, 4.125, 23.131], [7.966, 2.657, 24.523], [9.716, 3.805, 24.955], [4.522, 1.673, 20.856], [4.54, 5.579, 19.425], [0.964, 6.657, 22.945], [4.416, 10.185, 15.137], [0.043, 8.739, 14.031], [1.974, 7.539, 16.729], [8.053, 7.607, 14.186], [10.412, 5.71, 14.02], [2.676, 8.088, 21.107], [3.016, 5.882, 14.752], [8.766, 9.355, 11.823], [9.585, 1.094, 17.151], [9.015, 2.518, 16.436], [9.696, 2.787, 21.041], [7.338, 6.421, 16.932], [9.622, 3.834, 17.451], [5.931, 9.825, 17.38], [4.503, 0.184, 16.74], [2.986, 10.075, 17.467], [0.356, 7.359, 17.589], [3.31, 6.248, 16.394], [9.295, 8.111, 13.099], [7.203, 2.24, 16.154], [9.753, 2.62, 14.788], [2.842, 4.897, 17.433], [4.529, 0.37, 19.345], [9.257, 4.378, 13.867], [9.819, 6.39, 16.621], [1.946, 5.28, 12.58], [3.374, 3.635, 13.206], [8.187, 4.605, 12.584], [7.925, 2.968, 19.273]]}, "structure_after_r2SCAN": {"cell_angstrom": [10.5, 10.5, 30.0], "elements": "Si O O Si O O Si O O O O O O O O O O O Si Si O Si O O O O Si Si O O Si O O Si Si O Si O Si Si O O O O Si Si O O O O O O O Si Si O O O Si Si Si O O Si O O O Si O O O Si O O O O Hf O O O O Hf O O O O Hf O O O O O O Hf O Hf O O Hf O O O O Hf Hf Hf Hf Hf O Hf Hf Hf Hf O Hf Hf Hf O Hf O O O O Hf O Hf O O O O O O O O O O Hf O O Hf O Hf O O O O O O O O O O O Mo O La O O Mo O Mo Mo Mo O O O O Mo O La O O O", "tags": "00100110100011011001000010011011101100100111100001101101110010010111010111121121111211222212122221221222112121112122112211122111221212221122211211111111111111111111111111111", "positions_angstrom": [[9.808, 4.388, 5.84], [6.827, 3.411, 7.634], [10.008, 7.003, 11.752], [0.954, 9.727, 6.288], [6.502, 7.398, 5.292], [4.922, 6.794, 9.74], [3.006, 4.486, 8.945], [2.878, 5.903, 8.196], [8.607, 7.466, 9.619], [0.759, 0.532, 5.302], [5.803, 4.938, 5.844], [9.678, 7.114, 7.295], [5.257, 5.467, 12.251], [4.244, 1.05, 11.37], [9.866, 4.404, 7.455], [3.125, 8.414, 8.98], [9.6, 1.403, 11.747], [4.779, 7.23, 7.129], [6.358, 0.833, 6.276], [8.576, 0.378, 11.032], [8.28, 4.0, 5.446], [10.03, 7.358, 5.732], [0.396, 3.266, 5.347], [7.738, 0.859, 7.174], [5.87, 2.862, 12.302], [0.888, 8.255, 5.606], [6.811, 3.658, 6.037], [10.112, 7.112, 10.142], [2.241, 9.92, 10.951], [4.859, 0.7, 6.992], [0.07, 4.232, 8.892], [2.455, 7.277, 11.346], [0.28, 3.691, 12.433], [3.263, 0.778, 7.426], [5.826, 3.424, 8.888], [3.491, 4.763, 10.5], [3.914, 7.117, 8.472], [10.159, 9.804, 7.31], [5.75, 1.644, 11.247], [6.037, 6.415, 6.487], [4.265, 3.652, 8.453], [5.872, 4.274, 14.558], [5.95, 2.046, 9.682], [1.615, 3.756, 8.743], [5.021, 5.479, 10.663], [0.844, 1.93, 6.152], [7.196, 6.24, 7.645], [6.655, 10.052, 5.294], [10.175, 5.834, 5.166], [1.666, 1.955, 11.012], [0.098, 5.66, 9.653], [2.39, 1.992, 6.715], [0.628, 8.276, 9.733], [2.823, 0.874, 10.6], [7.415, 8.677, 5.689], [8.436, 4.961, 15.278], [9.975, 3.153, 9.933], [3.138, 0.98, 9.013], [9.21, 0.554, 7.821], [8.287, 7.394, 8.064], [0.163, 2.54, 11.301], [6.299, 2.237, 5.431], [8.869, 8.301, 5.044], [2.161, 8.44, 10.313], [10.222, 1.77, 7.352], [6.167, 4.594, 9.943], [7.026, 0.644, 11.434], [5.101, 4.04, 13.144], [7.6, 8.695, 7.331], [8.924, 0.34, 9.431], [2.43, 9.941, 6.956], [6.087, 3.768, 16.083], [5.114, 7.567, 16.229], [1.295, 4.181, 19.137], [6.559, 6.284, 20.903], [6.457, 9.869, 24.594], [6.457, 4.951, 19.262], [6.445, 8.859, 20.766], [2.959, 9.872, 24.596], [6.511, 3.565, 20.752], [4.616, 9.094, 18.958], [1.267, 2.589, 20.526], [9.821, 8.908, 20.291], [4.704, 7.466, 22.592], [3.055, 3.615, 20.8], [0.719, 6.787, 18.668], [4.702, 3.468, 24.168], [9.955, 7.43, 24.553], [1.205, 10.191, 22.783], [2.955, 4.617, 24.605], [1.304, 1.226, 19.028], [6.453, 2.176, 24.539], [8.186, 0.798, 19.09], [2.956, 11.306, 23.062], [1.198, 2.221, 22.583], [6.457, 11.307, 23.066], [4.701, 2.216, 22.582], [6.31, 5.034, 17.077], [9.957, 11.31, 23.069], [9.957, 9.874, 24.6], [9.974, 6.35, 20.886], [4.706, 10.189, 22.777], [8.206, 2.22, 22.586], [4.707, 8.722, 24.172], [3.154, 5.008, 19.285], [8.187, 2.336, 20.472], [1.203, 3.468, 24.173], [4.671, 7.777, 20.49], [6.45, 4.617, 24.595], [1.126, 7.828, 20.509], [8.107, 7.685, 20.353], [9.886, 4.955, 19.269], [8.208, 8.723, 24.173], [8.213, 6.22, 18.842], [6.454, 6.057, 23.072], [2.954, 6.058, 23.078], [6.393, 10.217, 19.173], [4.745, 3.822, 18.973], [1.206, 8.725, 24.178], [9.954, 2.178, 24.543], [2.782, 6.363, 20.787], [3.004, 1.097, 20.932], [1.345, 9.166, 18.804], [9.956, 6.06, 23.079], [8.209, 7.469, 22.59], [3.028, 10.396, 19.247], [10.014, 1.082, 20.887], [6.436, 1.043, 20.919], [8.206, 4.943, 22.786], [8.21, 10.191, 22.78], [9.94, 9.399, 17.214], [2.956, 7.43, 24.549], [7.572, 8.621, 18.532], [2.951, 2.175, 24.534], [1.205, 4.944, 22.791], [6.459, 7.427, 24.543], [10.106, 10.598, 19.043], [4.856, 2.753, 16.452], [4.701, 4.94, 22.78], [8.204, 3.471, 24.172], [9.953, 4.62, 24.605], [4.765, 2.435, 20.505], [4.797, 6.342, 19.108], [1.202, 7.471, 22.595], [4.654, 10.992, 14.775], [0.291, 8.913, 13.893], [2.152, 8.201, 16.299], [8.262, 7.864, 14.227], [10.553, 5.962, 13.914], [2.876, 8.896, 20.753], [3.324, 6.409, 14.44], [8.873, 9.456, 11.825], [9.811, 1.641, 17.281], [9.206, 3.051, 16.491], [9.917, 3.565, 20.721], [7.521, 7.198, 16.651], [10.074, 4.4, 17.22], [6.127, 10.484, 17.025], [4.701, 0.868, 16.416], [3.187, 10.722, 17.102], [0.562, 8.032, 17.25], [3.51, 6.928, 16.059], [9.499, 8.239, 13.065], [7.382, 2.753, 16.263], [9.835, 2.882, 14.798], [3.079, 5.611, 17.145], [4.749, 1.124, 18.97], [9.4, 4.605, 13.818], [10.033, 6.976, 16.371], [2.095, 5.385, 12.578], [3.543, 3.811, 13.307], [8.278, 4.829, 12.579], [8.197, 3.67, 18.866]]}, "run_times": ["melt and quench of 2 cells with the learned potential PET-MAD, 64 runs (173 atoms): 2,351 to 5,609 s each on 4 vCPUs (AMD EPYC, Intel Xeon).", "r²SCAN relaxation, 127 runs (173 atoms): 161 to 933 s each on 16 vCPUs (AMD EPYC, Intel Xeon).", "HSE06 single point, 4 runs (173 atoms): 524 to 1,061 s each on 16 vCPUs (AMD EPYC, Intel Xeon)."]}